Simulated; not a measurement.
{"title": "SiH₂Cl₂(g) → SiH₂Cl* + Cl*, at two bonded surface atoms (bare Ge and bare Ge) on otherwise H-covered Si(110)", "sort": "dissociative adsorption", "process": "epitaxy on Si from the vapour, or its doping, pretreatment or contamination", "equation": "SiH₂Cl₂(g) → SiH₂Cl* + Cl*", "surface": "H-covered Si(110): unreconstructed. Each dangling bond bears H, except at the reacting site. The site is two bonded surface atoms (Ge and Ge), which are bare. What it costs to uncover a site isn't counted. In the equation, * marks a group on the surface.", "molecules": ["dichlorosilane"], "series": [{"series": "dissociative adsorption, as the site's atoms change (reaction: SiH₂Cl₂(g) → SiH₂Cl* + Cl*; crystal: Si; face: (110); cover of the other sites: H; site: two bonded surface atoms)", "what_changes": "the site's atoms", "here": "at two bonded surface atoms (bare Ge and bare Ge)"}, {"series": "dissociative adsorption, as the face changes (reaction: SiH₂Cl₂(g) → SiH₂Cl* + Cl*; crystal: Si; cover of the other sites: H; site's atoms: Ge and Ge)", "what_changes": "the face", "here": "(110), at two bonded surface atoms (bare Ge and bare Ge)"}, {"series": "dissociative adsorption, as the reaction changes (crystal: Si; face: (110); cover of the other sites: H; at two bonded surface atoms (bare Ge and bare Ge))", "what_changes": "the reaction", "here": "SiH₂Cl₂(g) → SiH₂Cl* + Cl*"}], "method": {"slab": "The slab has 5 atomic layers, and was built at the bulk's r²SCAN+rVV10 lattice constants. Its lowest layer is held, as is the underside's ending of H. The top's reconstruction and cover were chosen, and weren't tested against others. For this record DFT relaxed all but the 24 held atoms of the slab's 82 (Ge₂Si₅₈H₂₂), in a periodic cell of 11.53 by 10.87 Å at 90° (1.25 nm²) that is 27.5 Å high.", "dft": "Plane-wave PAW DFT in our DFT code, with a cutoff of 510 eV (around which the plane waves fade out), a 2×2 mesh of k-points shifted from Γ by 0.5 and 0.5 of a step, Gaussian smearing of 0.02 eV and a dipole correction. Each gas is one molecule in a box, at the same cutoff. Structures were converged on r²SCAN+rVV10's own forces, to 0.03 eV/Å unless a doubt says otherwise, by our optimiser, in which a learned potential only chooses the next point. Each energy is then a single point with a search for lower electronic states, magnetic ones included. The values in HSE06-D3(BJ), rev-vdW-DF2 and RPBE are such single points on r²SCAN+rVV10's structures, and not those methods' own minima or saddles. RPBE has no dispersion term, so can put a state that dispersion binds, as it does a large adsorbed molecule, far too high. The values on a finer k-mesh are single points on the same structures. VASP 6.6.1 repeated r²SCAN+rVV10's single points, with its own PAW datasets and a cutoff of 600 eV.", "search": "Paths were searched with the potential PET-MAD (PET-MAD-S 1.6, learned from r²SCAN without spin), with D3(BJ) added. From 2 choices of reacting atoms it relaxed 112 poses with the bonds half made, tried to climb from 19 of them to saddles, and drove the bonds from 10 other starts, and found 10 paths, repeats included. 3 of the lowest paths were then tried in DFT. The record gives one that runs downhill from the gas if there is one, and otherwise the lowest, preferring those without side reactions. Each saddle has a negative curvature in DFT, and was followed down on both sides. A lower path, or another reaction altogether, may exist. Any barrier between the gas and the path's start wasn't searched for in DFT.", "clusters": "A value “on a cluster” is the slab's in HSE06-D3(BJ), plus the named method's less HSE06-D3(BJ)'s on H14Cl2Ge2Si5, which is cut from each structure around the reacting atoms, with H on its 10 cut bonds. A gas is its own cluster. Those runs are our DFT code's, all-electron and scalar-relativistic, with the functionals in x2c-TZVPPall with added diffuse functions, and with no counterpoise correction. CCSD(T) is on restricted Hartree–Fock orbitals, with a frozen core and frozen natural orbitals, in x2c-TZVPPall, and MP2 adds the step to x2c-QZVPPall with diffuse functions, without extrapolating. Whatever the cluster leaves out, such as most of a molecule's binding by dispersion, stays the hybrid's. As a test of the cut, the change from r²SCAN+rVV10 to HSE06-D3(BJ) in the barrier differs by 0.00 eV between cluster and slab, or 0% of that value.", "zero_point_terms": "They are harmonic, from the vibrations of 13 atoms at and around the reacting bonds, with all the others held. Each is for r²SCAN+rVV10's own states, and needn't suit a method whose value is between others.", "warnings": "The optimiser's points go through the program's interface for dynamics, which can warn of a trajectory's energy whenever the search jumps to an unrelated structure. A real change of electronic state at a given structure shows against its single point, and is then listed as a doubt."}, "known_errors": ["This sort of step missed our check against measurements. Against 3 measured activation energies of hydrides' and HCl's sticking on Si(001) and Ge(001), with zero-point terms added and the lowest of our mechanisms for each, r²SCAN+rVV10 was off by 0.33 eV on average (98% of their mean size), and too low in each. On the same structures the error was 0.26 eV (77%) in HSE06-D3(BJ), 0.21 eV (62%) in rev-vdW-DF2, 0.19 eV (57%) in RPBE. An apparent activation energy of sticking is only a rough measure of the saddle's energy from the gas.", "In 94 random steps of this kind, a second search with two to four times the tries found a path more than 0.1 eV lower, or one with no barrier, in 6, where barriers averaged 1.0 eV. Six slower ones hadn't ended, and neither search can find a mechanism that wasn't among its routes.", "On our structures, mostly of non-metals, VASP's single points repeated 133 of r²SCAN+rVV10's barriers to 0.008 eV on average (1% of their mean size), and 159 reaction energies to 0.012 eV (1%). A finer k-mesh moved such values by under 0.01 eV on average (under 1%), and by 0.17 eV at most.", "Energies are electronic ones, extrapolated to no smearing, with no zero-point, thermal or entropy terms and no spin–orbit coupling. They hold for this slab and coverage, and the slab's size wasn't varied for this case."], "reacting_bonds": {"site_and_mechanism": "SiH₂Cl goes to a surface Ge atom and Cl to the other", "bonds_to_form": ["Si83–Ge2", "Cl84–Ge5"], "bonds_to_break": ["Si83–Cl84"]}, "outcome": "One saddle was found on the path.", "values": [{"quantity": "barrier", "definition": "The energy of the saddle less that of the path's start.", "eV": {"r²SCAN+rVV10": 0.37, "CCSD(T) on a cluster": 0.46, "HSE06-D3(BJ)": 0.38, "rev-vdW-DF2": 0.45, "RPBE": 0.54, "ωB97M-V on a cluster": 0.47, "r²SCAN+rVV10 on a finer k-mesh": 0.36, "r²SCAN+rVV10 in VASP": 0.37}, "agreement": "The slab's 3 methods with dispersion span 0.08 eV, or 22% of r²SCAN+rVV10's value.", "zero_point_term_to_add_eV": {"r²SCAN+rVV10": -0.01}}, {"quantity": "saddle's energy from the gas", "definition": "The energy of the saddle less that of the reactants apart. It's negative where the saddle lies below the gas's level.", "eV": {"r²SCAN+rVV10": -0.01, "CCSD(T) on a cluster": 0.04, "HSE06-D3(BJ)": -0.12, "rev-vdW-DF2": 0.1, "RPBE": 0.76, "ωB97M-V on a cluster": -0.01, "r²SCAN+rVV10 on a finer k-mesh": -0.01, "r²SCAN+rVV10 in VASP": -0.01}, "agreement": "The slab's 3 methods with dispersion disagree on the sign, and span 0.22 eV.", "zero_point_term_to_add_eV": {"r²SCAN+rVV10": 0.0}}, {"quantity": "reverse barrier", "definition": "The energy of the saddle less that of the path's end.", "eV": {"r²SCAN+rVV10": 1.62, "CCSD(T) on a cluster": 1.8, "HSE06-D3(BJ)": 1.71, "rev-vdW-DF2": 1.48, "RPBE": 1.35, "ωB97M-V on a cluster": 1.74, "r²SCAN+rVV10 on a finer k-mesh": 1.62, "r²SCAN+rVV10 in VASP": 1.64}, "agreement": "The slab's 3 methods with dispersion span 0.23 eV, or 14% of r²SCAN+rVV10's value.", "zero_point_term_to_add_eV": {"r²SCAN+rVV10": -0.03}}, {"quantity": "largest rise", "definition": "Each method's own largest rise from one state to a later one, between the reactants and the products, among the states that it calculated. In r²SCAN+rVV10 it's from the path's start to the saddle.", "eV": {"r²SCAN+rVV10": 0.37, "CCSD(T) on a cluster": 0.46, "HSE06-D3(BJ)": 0.38, "rev-vdW-DF2": 0.45, "RPBE": 0.76, "ωB97M-V on a cluster": 0.47, "r²SCAN+rVV10 on a finer k-mesh": 0.36, "r²SCAN+rVV10 in VASP": 0.37}, "agreement": "The slab's 3 methods with dispersion span 0.08 eV, or 22% of r²SCAN+rVV10's value.", "zero_point_term_to_add_eV": {"r²SCAN+rVV10": -0.01}}, {"quantity": "adsorption energy", "definition": "The energy of the path's start less that of the reactants apart. It's negative where the gas binds, before it reacts. Only places near the reacting sites were searched.", "eV": {"r²SCAN+rVV10": -0.37, "CCSD(T) on a cluster": -0.42, "HSE06-D3(BJ)": -0.5, "rev-vdW-DF2": -0.35, "RPBE": 0.22, "ωB97M-V on a cluster": -0.48, "r²SCAN+rVV10 on a finer k-mesh": -0.37, "r²SCAN+rVV10 in VASP": -0.39}, "agreement": "The slab's 3 methods with dispersion agree on the sign, and span 0.15 eV, or 41% of r²SCAN+rVV10's value. RPBE, without dispersion, has the opposite sign to r²SCAN+rVV10.", "zero_point_term_to_add_eV": {"r²SCAN+rVV10": 0.02}}, {"quantity": "reaction energy", "definition": "The energy of the path's end less that of the reactants apart. It's negative where the step releases energy. The product is the minimum in which this path ends, and may not be the lowest.", "eV": {"r²SCAN+rVV10": -1.63, "CCSD(T) on a cluster": -1.76, "HSE06-D3(BJ)": -1.83, "rev-vdW-DF2": -1.38, "RPBE": -0.59, "ωB97M-V on a cluster": -1.76, "r²SCAN+rVV10 on a finer k-mesh": -1.63, "r²SCAN+rVV10 in VASP": -1.65}, "agreement": "The slab's 3 methods with dispersion agree on the sign, and span 0.45 eV, or 28% of r²SCAN+rVV10's value. RPBE, without dispersion, has the same sign as r²SCAN+rVV10.", "zero_point_term_to_add_eV": {"r²SCAN+rVV10": 0.03}}], "rate_constants": {"about": "log₁₀ of rates in s⁻¹ over one saddle at one site, by harmonic transition-state theory. Each takes its method's energies, and r²SCAN+rVV10's quantum vibrations of the atoms that the zero-point terms cover, with those under 50 cm⁻¹ raised to that. The spread is that of the methods with dispersion. It isn't the whole error, since tunnelling, other paths, anharmonic motion and the other atoms' entropy are left out. None is given where a barrier is too low for the theory, or from a molecule that the method binds by under 3kT. They haven't been checked against measurements, and aren't rates of growth or etching.", "tables": [{"of": "From the gas over the saddle. It's for a free site and an ideal gas at 1 Torr, and holds while adsorbed molecules mostly desorb again. None is given where they would mostly fill the site.", "rates": [{"celsius": 400, "log10_per_second": {"r²SCAN+rVV10": 0.5, "CCSD(T) on a cluster": 0.1, "HSE06-D3(BJ)": 1.3, "rev-vdW-DF2": -0.4, "RPBE": -5.3, "ωB97M-V on a cluster": 0.5}, "spread_in_decades": 1.7}, {"celsius": 600, "log10_per_second": {"r²SCAN+rVV10": 0.7, "CCSD(T) on a cluster": 0.4, "HSE06-D3(BJ)": 1.3, "rev-vdW-DF2": 0.0, "RPBE": -3.8, "ωB97M-V on a cluster": 0.7}, "spread_in_decades": 1.3}, {"celsius": 800, "log10_per_second": {"r²SCAN+rVV10": 0.8, "CCSD(T) on a cluster": 0.6, "HSE06-D3(BJ)": 1.3, "rev-vdW-DF2": 0.3, "RPBE": -2.8, "ωB97M-V on a cluster": 0.8}, "spread_in_decades": 1.0}, {"celsius": 1000, "log10_per_second": {"r²SCAN+rVV10": 1.0, "CCSD(T) on a cluster": 0.8, "HSE06-D3(BJ)": 1.4, "rev-vdW-DF2": 0.5, "RPBE": -2.1, "ωB97M-V on a cluster": 1.0}, "spread_in_decades": 0.9}]}, {"of": "From the path's start over the saddle. The molecule can desorb instead, so this doesn't rank gases by how readily they react.", "rates": [{"celsius": 400, "log10_per_second": {"r²SCAN+rVV10": 8.9, "CCSD(T) on a cluster": 8.2, "HSE06-D3(BJ)": 8.8, "rev-vdW-DF2": 8.3, "RPBE": null, "ωB97M-V on a cluster": 8.2}, "spread_in_decades": 0.7}, {"celsius": 600, "log10_per_second": {"r²SCAN+rVV10": 9.5, "CCSD(T) on a cluster": 9.0, "HSE06-D3(BJ)": 9.4, "rev-vdW-DF2": 9.0, "RPBE": null, "ωB97M-V on a cluster": 8.9}, "spread_in_decades": 0.6}, {"celsius": 800, "log10_per_second": {"r²SCAN+rVV10": 9.9, "CCSD(T) on a cluster": 9.5, "HSE06-D3(BJ)": 9.8, "rev-vdW-DF2": 9.5, "RPBE": null, "ωB97M-V on a cluster": 9.4}, "spread_in_decades": 0.5}, {"celsius": 1000, "log10_per_second": {"r²SCAN+rVV10": 10.2, "CCSD(T) on a cluster": 9.8, "HSE06-D3(BJ)": 10.1, "rev-vdW-DF2": 9.8, "RPBE": null, "ωB97M-V on a cluster": 9.8}, "spread_in_decades": 0.4}]}, {"of": "Backwards from the path's end over the saddle.", "rates": [{"celsius": 400, "log10_per_second": {"r²SCAN+rVV10": 0.5, "CCSD(T) on a cluster": -0.7, "HSE06-D3(BJ)": -0.1, "rev-vdW-DF2": 1.7, "RPBE": 2.6, "ωB97M-V on a cluster": -0.3}, "spread_in_decades": 2.4}, {"celsius": 600, "log10_per_second": {"r²SCAN+rVV10": 3.3, "CCSD(T) on a cluster": 2.3, "HSE06-D3(BJ)": 2.8, "rev-vdW-DF2": 4.2, "RPBE": 4.9, "ωB97M-V on a cluster": 2.6}, "spread_in_decades": 1.9}, {"celsius": 800, "log10_per_second": {"r²SCAN+rVV10": 5.1, "CCSD(T) on a cluster": 4.3, "HSE06-D3(BJ)": 4.7, "rev-vdW-DF2": 5.8, "RPBE": 6.4, "ωB97M-V on a cluster": 4.5}, "spread_in_decades": 1.5}, {"celsius": 1000, "log10_per_second": {"r²SCAN+rVV10": 6.3, "CCSD(T) on a cluster": 5.6, "HSE06-D3(BJ)": 5.9, "rev-vdW-DF2": 6.8, "RPBE": 7.4, "ωB97M-V on a cluster": 5.8}, "spread_in_decades": 1.2}]}]}, "states": {"about": "All of these are r²SCAN+rVV10's, unless a key names another method. An atom's number is its place in the cell, and a bonded neighbour is any atom within about 1.3 times the sum of the covalent radii, which at a saddle can be a mere contact. Energies count from the surface before the step, with any arriving gas far away. An imaginary wavenumber is from DFT's curvature along a direction that the optimiser's model gave, so its size is a lower limit. Stiff vibrations are the harmonic ones above 1300 cm⁻¹, of the atoms around the reacting bonds alone. Bader's charges are left out where their basins were doubtful, and on a slab with covalent bonds between like atoms, where their signs can mislead. Löwdin's are on another scale, and are too positive by the electrons that their orbitals miss, as their mean shows. A slab's gap and edges are those of the whole thin slab at its k-points, surface states and underside included, so they aren't the material's own. Those points omit Γ, so they can overstate even the slab's gap, and serve only to compare states. Where a molecule has no bound empty level, its LUMO is a state of its box. The dipole is the whole cell's, and is positive where its positive end is on top.", "in_order": [{"state": "the surface before the step", "is": "a minimum", "stiff_vibrations_per_cm": [2130, 2158], "bonded_neighbours_Å": {"Ge2": "Ge5 2.40, Si4 2.44, Si14 2.52", "Ge5": "Si3 2.38, Si17 2.38, Ge2 2.40"}, "loewdin_charges_e": {"Ge2": -0.13, "Ge5": 0.16, "mean of all atoms": 0.04}, "gap_eV": {"r²SCAN+rVV10": 1.15, "HSE06-D3(BJ)": 1.58}, "band_edges_from_the_vacuum_eV": {"r²SCAN+rVV10": {"highest_filled": -5.23, "lowest_empty": -4.08}, "HSE06-D3(BJ)": {"highest_filled": -5.43, "lowest_empty": -3.86}}, "dipole_e_Å": -0.05}, {"state": "the arriving gas", "is": "a molecule of SiH₂Cl₂", "lengths_Å": {"Si83–Cl84": 2.04}, "stiff_vibrations_per_cm": [2268, 2280], "bonded_neighbours_Å": {"Si83": "H86 1.47, H87 1.47, Cl84 2.04, Cl85 2.04", "Cl84": "Si83 2.04"}, "loewdin_charges_e": {"Si83": 0.97, "Cl84": -0.24, "mean of all atoms": 0.07}, "homo_lumo_gap_eV": {"r²SCAN+rVV10": 7.38, "HSE06-D3(BJ)": 8.03}}, {"state": "the path's start", "is": "a minimum", "energy_eV": -0.37, "lengths_Å": {"Si83–Ge2": 3.65, "Cl84–Ge5": 2.96, "Si83–Cl84": 2.08}, "stiff_vibrations_per_cm": [2120, 2149, 2278, 2302], "bonded_neighbours_Å": {"Ge2": "Ge5 2.42, Si4 2.43, Si14 2.48", "Ge5": "Si3 2.38, Si17 2.39, Ge2 2.42", "Si83": "H87 1.47, H86 1.47, Cl85 2.04, Cl84 2.08", "Cl84": "Si83 2.08"}, "loewdin_charges_e": {"Ge2": -0.2, "Ge5": 0.17, "Si83": 0.94, "Cl84": -0.18, "mean of all atoms": 0.04}, "gap_eV": {"r²SCAN+rVV10": 1.39, "HSE06-D3(BJ)": 1.81}, "dipole_e_Å": 0.05}, {"state": "the saddle", "is": "a saddle", "energy_eV": -0.01, "lengths_Å": {"Si83–Ge2": 2.67, "Cl84–Ge5": 2.4, "Si83–Cl84": 2.35}, "angles_deg": {"Cl84–Si83–Ge2": 79, "Si83–Cl84–Ge5": 96}, "imaginary_wavenumber_per_cm": 129, "stiff_vibrations_per_cm": [2139, 2161, 2189, 2250], "bonded_neighbours_Å": {"Ge2": "Si4 2.39, Si14 2.40, Si83 2.67, Ge5 2.39", "Ge5": "Si17 2.37, Si3 2.37, Ge2 2.39, Cl84 2.40", "Si83": "H87 1.47, H86 1.48, Cl85 2.11, Cl84 2.35, Ge2 2.67", "Cl84": "Si83 2.35, Ge5 2.40"}, "loewdin_charges_e": {"Ge2": -0.18, "Ge5": 0.2, "Si83": 0.78, "Cl84": -0.13, "mean of all atoms": 0.04}, "gap_eV": {"r²SCAN+rVV10": 1.91, "HSE06-D3(BJ)": 2.34}, "dipole_e_Å": -0.41}, {"state": "the path's end", "is": "a minimum", "energy_eV": -1.63, "lengths_Å": {"Si83–Ge2": 2.39, "Cl84–Ge5": 2.21, "Si83–Cl84": 3.98}, "stiff_vibrations_per_cm": [2162, 2174, 2220, 2245], "bonded_neighbours_Å": {"Ge2": "Si4 2.38, Si14 2.39, Si83 2.39, Ge5 2.42", "Ge5": "Cl84 2.21, Si3 2.37, Si17 2.39, Ge2 2.42", "Si83": "H86 1.48, H87 1.48, Cl85 2.06, Ge2 2.39", "Cl84": "Ge5 2.21"}, "loewdin_charges_e": {"Ge2": -0.12, "Ge5": 0.27, "Si83": 0.66, "Cl84": -0.28, "mean of all atoms": 0.04}, "gap_eV": {"r²SCAN+rVV10": 2.03, "HSE06-D3(BJ)": 2.47}, "dipole_e_Å": -0.29}]}, "structures": {"about": "Positions in Å of the reacting groups and the atoms that hold them, with the vacuum along +z. The slab is periodic in its plane, so two bonded atoms may be printed a cell apart. The minima and saddles are r²SCAN+rVV10's.", "the path's start": "Ge2 3.70 1.04 15.30; Si3 7.70 1.32 14.84; Si4 1.95 2.67 14.88; Ge5 5.58 2.37 14.58; Si14 3.87 0.05 13.04; Si17 5.74 4.12 12.95; Si83 5.18 2.43 18.33; Cl84 6.01 3.87 17.09; Cl85 5.70 2.91 20.24; H86 3.72 2.50 18.19; H87 5.78 1.13 17.97", "the saddle": "Ge2 3.79 1.18 15.06; Si3 7.75 1.33 14.85; Si4 1.95 2.71 14.86; Ge5 5.72 2.53 14.63; Si14 3.81 -0.05 13.00; Si17 5.77 4.18 12.93; Si83 4.42 1.27 17.66; Cl84 5.41 3.26 16.89; Cl85 4.90 1.94 19.60; H86 2.98 1.07 17.90; H87 5.35 0.14 17.52", "the path's end": "Ge2 3.79 1.30 14.95; Si3 7.75 1.32 14.88; Si4 1.90 2.73 14.90; Ge5 5.79 2.66 14.82; Si14 3.84 -0.04 12.97; Si17 5.77 4.13 12.95; Si83 3.97 0.31 17.12; Cl84 5.78 3.83 16.69; Cl85 2.59 1.24 18.34; H86 3.70 -1.14 17.18; H87 5.32 0.58 17.66"}, "run_times": ["relaxations with the learned potential PET-MAD and D3(BJ) (82 atoms): 38 s on 8 vCPUs (Intel Xeon).", "search for the step's paths with the learned potential PET-MAD and D3(BJ) (87 atoms): 787 s on 16 vCPUs (Intel Xeon).", "r²SCAN+rVV10 relaxation in our DFT code, with the learned potential PET-MAD choosing the steps, 4 runs (82 to 87 atoms): 56 to 61 s each on 16 vCPUs (AMD EPYC, Intel Xeon).", "r²SCAN+rVV10 single point in our DFT code, with a search for lower electronic states, 8 runs (82 to 87 atoms): 61 to 374 s each on 16 vCPUs (AMD EPYC, Intel Xeon).", "r²SCAN+rVV10 relaxation of a molecule in our DFT code, with the learned potential PET-MAD choosing the steps (5 atoms): 17 s on 8 vCPUs (AMD EPYC).", "r²SCAN+rVV10 single point of a molecule in our DFT code, with a search for lower electronic states, 2 runs (5 atoms): 21 to 22 s each on 8 vCPUs (AMD EPYC).", "r²SCAN+rVV10 search for saddles and their ends in our DFT code, with the learned potential PET-MAD choosing the steps (87 atoms): 542 s on 16 vCPUs (AMD EPYC).", "rev-vdW-DF2 single point of a molecule in our DFT code, with a search for lower electronic states (5 atoms): 11 s on 8 vCPUs (AMD EPYC).", "RPBE single point of a molecule in our DFT code, with a search for lower electronic states (5 atoms): 7 s on 8 vCPUs (AMD EPYC).", "HSE06-D3(BJ) single point of a molecule in our DFT code, with a search for lower electronic states (5 atoms): 16 s on 8 vCPUs (AMD EPYC).", "rev-vdW-DF2 single point in our DFT code, with a search for lower electronic states (82 atoms): 45 s on 16 vCPUs (AMD EPYC).", "RPBE single point in our DFT code, with a search for lower electronic states (82 atoms): 50 s on 16 vCPUs (Intel Xeon).", "HSE06-D3(BJ) single point in our DFT code, with a search for lower electronic states (82 atoms): 18 s on one H200.", "rev-vdW-DF2 single points on 3 structures in our DFT code, with a search for lower electronic states (87 atoms): 271 s on 16 vCPUs (Intel Xeon).", "RPBE single points on 3 structures in our DFT code, with a search for lower electronic states (87 atoms): 98 s on 16 vCPUs (AMD EPYC).", "HSE06-D3(BJ) single points on 3 structures in our DFT code, with a search for lower electronic states (87 atoms): 40 s on one H200.", "r²SCAN+rVV10 single points on 3 structures in our DFT code, with a search for lower electronic states (87 atoms): 487 s on 16 vCPUs (AMD EPYC).", "r²SCAN+rVV10 force constants by finite differences in our DFT code, 4 runs (82 to 87 atoms): 586 to 877 s each on 16 vCPUs (AMD EPYC, Intel Xeon).", "r²SCAN+rVV10 force constants by finite differences in our DFT code (5 atoms): 58 s on 8 vCPUs (AMD EPYC).", "single points of a molecule or a capped cluster in HSE06-D3(BJ), ωB97M-V, r²SCAN+rVV10, in a triple-zeta basis, in our DFT code, 5 runs (5 to 23 atoms): 3 to 44 s each on 8 vCPUs (AMD EPYC).", "CCSD(T) of a molecule or a capped cluster in a triple-zeta basis, with MP2 in a quadruple-zeta one, in our DFT code (18 atoms): 68 s on 16 vCPUs (AMD EPYC).", "CCSD(T) of a molecule or a capped cluster in a triple-zeta basis, with MP2 in a quadruple-zeta one, in our DFT code (5 atoms): 5 s on 8 vCPUs (AMD EPYC).", "CCSD(T) of a molecule or a capped cluster in a triple-zeta basis, with MP2 in a quadruple-zeta one, in our DFT code, 3 runs (23 atoms): 106 to 122 s each on 32 vCPUs (AMD EPYC, Intel Xeon)."]}